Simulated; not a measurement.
{"formula": "ZnNiO2", "space_group": "R-3m", "property": "refractive index and optical absorption", "method": {"name": "r²SCAN+U by independent particles, moved to HSE06's gap, without excitons, local fields, phonons or spin–orbit coupling", "program": "dft", "known_error": "We have no test on magnets, and in our tests on 54 other crystals with direct gaps over 1.2 eV, it missed the refractive index measured below the gap by 3% on average."}, "notes": ["In a magnet one shift for all transitions is crude, and those within an ion's own shell, which colour many such crystals, are missing.", "The onsets share the error of HSE06's gap. In our tests on 44 magnetic insulators of 3d metals, HSE06 missed the measured gap, mostly an edge of absorption, by 0.7 eV on average, and was usually too wide.", "The remaining notes are on the crystal's structure and ground state.", "In our tests on oxides of divalent Mn or Ni, the gap in r²SCAN with a U was mostly too narrow, by up to 1.8 eV.", "r²SCAN+U can choose the wrong magnetic order, or give one to a crystal that really has none."], "structure": {"cell": {"a": 2.991, "c": 14.633}, "sites": [["Zn", "3a", 0, 0, 0], ["Ni", "3b", 0, 0, 0.5], ["O", "6c", 0, 0, 0.2488]], "relaxed_in": "r²SCAN+U (U = 2.4 eV on Ni)", "starting_structure": "a calculated one from the Alexandria database"}, "values": {"refractive_index_at_long_wavelengths": 2.12, "electronic_permittivity": 4.49, "refractive_index_at_589_nm": 2.18, "refractive_index_at_589_nm_by_polarisation": {"across c": 2.17, "along c": 2.19}, "birefringence_at_long_wavelengths": 0.012, "birefringence_at_589_nm": 0.015, "abbe_number": 27, "onset_of_direct_absorption_at_1_per_μm_eV": 4.45, "onset_above_band_gap_eV": 1.13, "onset_of_direct_absorption_at_10_per_μm_eV": 4.93, "direct_absorption_at_589_nm_per_μm": 0, "efficiency_of_an_ideal_solar_cell_0.5_μm_thick_by_direct_absorption_percent": 0.0}, "ground_state": {"method": "r²SCAN+U", "program": "dft", "energy_above_hull_meV_per_atom": 61, "magnetic_order": "antiferromagnetic"}, "notes_on_the_results": {"notes": ["Every transition is moved up by 1.04 eV, which makes the least direct gap 3.37 eV, as in HSE06. The band gap in HSE06 is 3.32 eV, and without phonons nothing is absorbed between the two.", "The transition across r²SCAN+U's least direct gap is forbidden or nearly so: its Kane energy 2|p|²/m is under 0.01 eV. The first transition at that point whose mean Kane energy is 1 eV or more lies 1.50 eV higher.", "Direct absorption that is under 1 per μm, but can still matter in a thick piece, begins at the least direct gap of 3.37 eV.", "Some polarisation reaches 1 per μm at 4.43 eV, and at 4.67 eV all of them do, a spread of 0.24 eV. By axis, it is first reached at 4.43 eV across c and 4.54 eV along c. In between, the strongest absorption falls back to 0.92 per μm, at 4.52 eV.", "Up to 10 eV, the mean ε₂, smoothed, has a peak of 6.2 at 5.3 eV."]}, "run_times": {"this_property": ["HSE06 single point with band energies (8 atoms, 98 k-points, bands at 2 k-points, spin-polarised): 14 s on 16 vCPUs (AMD EPYC).", "r²SCAN+U single point with independent-particle optics, 2 runs (8 atoms, 675 k-points, spin-polarised): 26 s (1 k-point for the optics, 22 empty bands) and 3.6 min (30 empty bands) on 4 vCPUs (AMD EPYC).", "Together these used 20 vCPU-minutes."]}}